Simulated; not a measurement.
{"title": "Later ligand exchange, on amorphous SiO₂ with 4.1 OH per nm²: first P(NMe₂)₃ binds at O–H and loses NMe₂ as HNMe₂; and in this step the grafted group loses NMe₂ as HNMe₂ to another O–H", "sort": "later ligand exchange", "process": "Steps of this sort occur in a precursor's half-cycle of atomic layer deposition. These molecules and this surface are one of many combinations that were calculated for comparison, and need not be a working process.", "equation": "O–H* + O–P(NMe₂)₂* → (O)₂P(NMe₂)* + HNMe₂", "notation": "A star marks what is bound to the surface. The atoms before a grafted atom count the surface's hydrogens that its ligands have taken, and it may be bonded to more. NMe₂ is dimethylamido.", "surface": "amorphous SiO₂ with 4.1 OH per nm², carrying the product of O–H* + P(NMe₂)₃ → O–P(NMe₂)₂* + HNMe₂. Its P atom is bonded to one O of the face's own", "molecules": ["P(NMe₂)₃, tris(dimethylamino)phosphine", "HNMe₂, dimethylamine"], "series": [{"series": "on amorphous SiO₂ with 4.1 OH per nm²: first M(NMe₂)₃ binds at O–H and loses NMe₂ as HNMe₂; and in this step the grafted group loses NMe₂ as HNMe₂ to another O–H", "what_changes": "the central atom M", "here": "P"}, {"series": "on amorphous SiO₂ with 4.1 OH per nm²: first PL₃ binds at O–H and loses L as HL; and in this step the grafted group loses L as HL to another O–H", "what_changes": "the ligand L", "here": "NMe₂"}], "method": {"slab": "The slab was cut from a glass that the learned potential PET-MAD-S 1.6 quenched from the melt, and that r²SCAN+rVV10 relaxed to zero stress. Its lower part is held, and the cut bonds there are capped with H or OH. That potential chose which silanols to condense, and annealed the top, and r²SCAN+rVV10 then chose among several forms. This is one patch of 1.5 nm² of one glass, whose sites differ from each other and from other patches'. It has strained small rings, and hollows about 5 Å deep. The first exchange was kept to silanols with another Si's within 3.2 Å, so that a second is in reach. For this record DFT relaxed all but the 34 held atoms of the slab's 119 (Si₂₉PC₄H₂₃N₂O₆₀), in a periodic cell of 12.05 by 12.04 Å at 91° (1.45 nm²) that is 27.5 Å high. Any DFT that went into making the slab beforehand, as for its lattice constants, was done in our DFT code, another plane-wave PAW code.", "dft": "Plane-wave PAW DFT in VASP 6.6.1, with a cutoff of 500 eV, the Γ point alone, Gaussian smearing of 0.01 eV and a dipole correction. Each gas is one molecule in a box, at the same cutoff. The PAW datasets are VASP's C_GW_new, H_GW, N_GW_new, O_GW_new, P_h and Si, whose projectors are applied in real space on slabs. Structures were converged on r²SCAN+rVV10's own forces, to 0.03 eV/Å unless a doubt says otherwise, by our optimiser, in which a learned potential only chooses the next point. Each energy is then a single point from a fresh start, with its total moment held at a whole number. Where a closed shell on a slab had orbitals that polarise easily, or a narrow gap, a start with opposed moments was tried too, and a triplet if that won, if the gap was narrow or, in r²SCAN+rVV10, if one atom had filled and empty levels close together. A molecule with a small gap was tried at other total moments. Other methods began from r²SCAN+rVV10's moments, and on a slab kept an open shell's total. The lowest state is given, and that search can miss a lower one. The values in HSE06-D3(BJ), rev-vdW-DF2 and RPBE are such single points on r²SCAN+rVV10's structures, and not those methods' own minima or saddles. RPBE has no dispersion term, so can put a state that dispersion binds, as it does a large adsorbed molecule, far too high. Short launches in RPBE start each run, seed its spins, and print the charges of r²SCAN+rVV10's orbitals, which they then hold still. Their energies and forces, of which VASP can warn, aren't used.", "search": "Paths were searched with the potential PET-MAD (PET-MAD-S 1.6, learned from r²SCAN without spin), with D3(BJ) added. From 10 choices of reacting atoms it relaxed 160 poses with the bonds half made, tried to climb from 32 of them to saddles, and drove the bonds from 20 other starts, and found 10 paths, repeats included. The choices were of these sorts: at an OH bonded to one Si, with that group's own hydrogen; at an OH bonded to one Si, whose proton is passed on by an OH bonded to one Si. A second learned potential made 171 further searches for saddles. 3 of the lowest paths were then tried in DFT. The record gives one that runs downhill from the gas if there is one, and otherwise the lowest, preferring those without side reactions. Each saddle has a negative curvature in DFT, and was followed down on both sides. A lower path, or another reaction altogether, may exist.", "clusters": "A value “on a cluster” is the slab's in HSE06-D3(BJ), plus the named method's less HSE06-D3(BJ)'s on C2H13N2O2PSi, which is cut from each structure around the reacting atoms, with H on its 6 cut bonds. A gas is its own cluster. Those runs are PySCF's, all-electron and scalar-relativistic (X2C), with density fitting and no counterpoise correction. The functionals are in x2c-TZVPPall with added diffuse functions, and the VV10 and rVV10 terms are evaluated on densities that were converged without them. CCSD(T) is on restricted Hartree–Fock orbitals in x2c-TZVPPall, with a frozen core, and without the empty natural orbitals that MP2 and HSE06 hardly fill. MP2 adds those orbitals and the step to x2c-QZVPPall with diffuse functions, without extrapolating. Whatever the cluster leaves out, such as most of a molecule's binding by dispersion, stays the hybrid's. As a test of the cut, the change from r²SCAN+rVV10 to HSE06-D3(BJ) in the barrier differs by 0.04 eV between cluster and slab, or 3% of that value. In six other cases, ωB97M-V's values on a cluster lay a mean 0.07 eV (6%) from its values on the whole slab in our DFT code, mostly binding more, and 0.19 eV (25%) for one adsorption.", "zero_point_terms": "They are harmonic, from the vibrations of 15 atoms at and around the reacting bonds, with all the others held. Each is for r²SCAN+rVV10's own states, and needn't suit a method whose value is between others. DFT's are from central differences of 0.03 Å, which soften the turning of an X–H, so that a free H₂'s or HF's reads up to about 200i cm⁻¹. "}, "known_errors": ["This sort of step missed our check against measurements. Against 4 measured apparent activation energies, of silanes with silica's OH and of water with Al–CH₃, with zero-point terms added, r²SCAN+rVV10 was off by 0.27 eV on average (31% of their mean size), and too low in 2. On the same structures the error was 0.26 eV (30%) in HSE06-D3(BJ), 0.28 eV (33%) in rev-vdW-DF2, 0.48 eV (56%) in RPBE. Of 5 differences over 0.3 eV between those cases, r²SCAN+rVV10 had the right sign in 3, and was off by 0.45 eV (55%) on average. One reference was measured in supercritical CO₂, and one is our slope through two measured rates. No barrier of a metal precursor, or on a nitride, was checked. As a rough test of energies, one molecule's ligand exchanges in r²SCAN+rVV10 released this share of a whole cycle's measured heat, which includes the film's condensation: 72% for Al₂O₃. These checks, and any counts of repeated searches, are from calculations in our DFT code, another code. On our DFT code's structures for 81 cases, VASP's barriers and energies differed from that code's by a mean 0.016 eV in r²SCAN+rVV10 (1.4% of their mean size), by 0.009 eV or less in HSE06-D3(BJ) and RPBE (under 1%), and by 0.031 eV in rev-vdW-DF2 (3%). In the 38 quickest of 64 cases that were repeated whole, r²SCAN+rVV10's values differed by a median 0.013 eV (1%). But three of those searches ended with another path or site, and had values up to fourfold, or 1.5 eV, apart.", "In 97 random steps of this kind, searched with one potential, a second search with twice the tries found a path more than 0.1 eV lower, or one with no barrier, in 16, where barriers averaged 0.9 eV. Three slower ones hadn't ended, and neither search can find a mechanism that wasn't among its routes.", "In our DFT code, a finer k-mesh moved barriers and reaction energies by under 0.01 eV on average (under 1%), and by 0.17 eV at most.", "Energies are electronic ones, extrapolated to no smearing, with no zero-point, thermal or entropy terms and no spin–orbit coupling. They hold for this slab and coverage, and the slab's size wasn't varied for this case."], "doubts": ["Some of these results are doubtful; see the notes after them."], "reacting_bonds": {"site_and_mechanism": "at an OH bonded to one Si, with that group's own hydrogen", "bonds_to_form": ["H97–N112", "P101–O96"], "bonds_to_break": ["O96–H97"], "bonds_free_to_break_or_stay": ["P101–N112"]}, "outcome": "One saddle was found on the path.", "values": [{"quantity": "barrier", "definition": "The energy of the saddle less that of the surface before the step.", "eV": {"r²SCAN+rVV10": 1.19, "CCSD(T) on a cluster": 1.39, "HSE06-D3(BJ)": 1.36, "rev-vdW-DF2": 1.02, "RPBE": 0.97, "ωB97M-V on a cluster": 1.31}, "agreement": "The slab's 3 methods with dispersion span 0.34 eV, or 29% of r²SCAN+rVV10's value.", "zero_point_term_to_add_eV": {"r²SCAN+rVV10": -0.01}}, {"quantity": "reverse barrier", "definition": "The energy of the saddle less that of the path's end.", "eV": {"r²SCAN+rVV10": 1.6, "CCSD(T) on a cluster": 1.84, "HSE06-D3(BJ)": 1.76, "rev-vdW-DF2": 1.45, "RPBE": 1.31, "ωB97M-V on a cluster": 1.76}, "agreement": "The slab's 3 methods with dispersion span 0.31 eV, or 19% of r²SCAN+rVV10's value.", "zero_point_term_to_add_eV": {"r²SCAN+rVV10": -0.05}}, {"quantity": "reaction energy", "definition": "The energy of the products apart less that of the surface before the step. It's negative where the step releases energy. The surface after was relaxed from this path's end, and may not be in its lowest form.", "eV": {"r²SCAN+rVV10": 0.47, "CCSD(T) on a cluster": 0.43, "HSE06-D3(BJ)": 0.48, "rev-vdW-DF2": 0.44, "RPBE": -0.13, "ωB97M-V on a cluster": 0.42}, "agreement": "The slab's 3 methods with dispersion agree on the sign, and span 0.04 eV, or 9% of r²SCAN+rVV10's value. RPBE, without dispersion, has the opposite sign to r²SCAN+rVV10.", "zero_point_term_to_add_eV": {"r²SCAN+rVV10": -0.03}}, {"quantity": "reaction energy before anything leaves", "definition": "The energy of the path's end less that of the surface before the step.", "eV": {"r²SCAN+rVV10": -0.4, "CCSD(T) on a cluster": -0.45, "HSE06-D3(BJ)": -0.4, "rev-vdW-DF2": -0.43, "RPBE": -0.34, "ωB97M-V on a cluster": -0.45}, "agreement": "The slab's 3 methods with dispersion agree on the sign, and span 0.03 eV, or 7% of r²SCAN+rVV10's value. RPBE, without dispersion, has the same sign as r²SCAN+rVV10.", "zero_point_term_to_add_eV": {"r²SCAN+rVV10": 0.04}}, {"quantity": "desorption energy of what leaves", "definition": "The energy of the products apart less that of the path's end. It includes the surface's relaxation afterwards, and no barrier to it was searched for.", "eV": {"r²SCAN+rVV10": 0.88, "CCSD(T) on a cluster": 0.88, "HSE06-D3(BJ)": 0.88, "rev-vdW-DF2": 0.88, "RPBE": 0.21, "ωB97M-V on a cluster": 0.88}, "agreement": "The slab's 3 methods with dispersion agree on the sign, and span 0.00 eV, or 0% of r²SCAN+rVV10's value. RPBE, without dispersion, has the same sign as r²SCAN+rVV10.", "zero_point_term_to_add_eV": {"r²SCAN+rVV10": -0.07}}], "rate_constants": {"about": "log₁₀ of rates in s⁻¹ over one saddle at one site, by harmonic transition-state theory. Each takes its method's energies, and r²SCAN+rVV10's quantum vibrations of the atoms that the zero-point terms cover, with those under 50 cm⁻¹ raised to that. The spread is that of the methods with dispersion. It isn't the whole error, since tunnelling, other paths, anharmonic motion and the other atoms' entropy are left out. None is given where a barrier is too low for the theory, or from a molecule that the method binds by under 3kT. They haven't been checked against measurements, and aren't rates of growth or etching.", "tables": [{"of": "From the surface before the step over the saddle.", "rates": [{"celsius": 100, "log10_per_second": {"r²SCAN+rVV10": -2.6, "CCSD(T) on a cluster": -5.3, "HSE06-D3(BJ)": -4.9, "rev-vdW-DF2": -0.2, "RPBE": 0.4, "ωB97M-V on a cluster": -4.1}, "spread_in_decades": 5.1}, {"celsius": 200, "log10_per_second": {"r²SCAN+rVV10": 0.9, "CCSD(T) on a cluster": -1.2, "HSE06-D3(BJ)": -0.9, "rev-vdW-DF2": 2.8, "RPBE": 3.3, "ωB97M-V on a cluster": -0.3}, "spread_in_decades": 4.0}, {"celsius": 300, "log10_per_second": {"r²SCAN+rVV10": 3.2, "CCSD(T) on a cluster": 1.4, "HSE06-D3(BJ)": 1.7, "rev-vdW-DF2": 4.7, "RPBE": 5.1, "ωB97M-V on a cluster": 2.2}, "spread_in_decades": 3.3}, {"celsius": 400, "log10_per_second": {"r²SCAN+rVV10": 4.8, "CCSD(T) on a cluster": 3.3, "HSE06-D3(BJ)": 3.5, "rev-vdW-DF2": 6.1, "RPBE": 6.4, "ωB97M-V on a cluster": 3.9}, "spread_in_decades": 2.8}]}, {"of": "Backwards from the path's end over the saddle. The molecule can desorb instead, so this doesn't rank gases by how readily they react.", "rates": [{"celsius": 100, "log10_per_second": {"r²SCAN+rVV10": -8.0, "CCSD(T) on a cluster": -11.3, "HSE06-D3(BJ)": -10.2, "rev-vdW-DF2": -6.0, "RPBE": -4.1, "ωB97M-V on a cluster": -10.1}, "spread_in_decades": 5.3}, {"celsius": 200, "log10_per_second": {"r²SCAN+rVV10": -3.5, "CCSD(T) on a cluster": -6.1, "HSE06-D3(BJ)": -5.2, "rev-vdW-DF2": -1.9, "RPBE": -0.4, "ωB97M-V on a cluster": -5.2}, "spread_in_decades": 4.2}, {"celsius": 300, "log10_per_second": {"r²SCAN+rVV10": -0.5, "CCSD(T) on a cluster": -2.7, "HSE06-D3(BJ)": -2.0, "rev-vdW-DF2": 0.7, "RPBE": null, "ωB97M-V on a cluster": -1.9}, "spread_in_decades": 3.4}, {"celsius": 400, "log10_per_second": {"r²SCAN+rVV10": 1.5, "CCSD(T) on a cluster": -0.3, "HSE06-D3(BJ)": 0.3, "rev-vdW-DF2": 2.6, "RPBE": null, "ωB97M-V on a cluster": 0.3}, "spread_in_decades": 2.9}]}]}, "notes": ["Where two minima follow each other on the path, the saddle between them wasn't located. They can differ in conformation or in bonding.", "A separate search over sites and conformers found no product of this equation alone that lies more than 0.05 eV below this path's.", "HSE06-D3(BJ)'s exact exchange is on VASP's coarser grid (PRECFOCK = Fast). "], "states": {"about": "All of these are r²SCAN+rVV10's, unless a key names another method. An atom's number is its place in the cell, and a bonded neighbour is any atom within about 1.3 times the sum of the covalent radii, which at a saddle can be a mere contact. Energies count from the surface before the step, with any arriving gas far away. An imaginary wavenumber is from DFT's curvature along a direction that the optimiser's model gave, so its size is roughly a lower limit. A slab's gap and edges are those of the whole thin slab at its k-points, surface states and underside included, so they aren't the material's own. Where a molecule has no bound empty level, its LUMO is a state of its box. The dipole is the whole cell's, and is positive where its positive end is on top. Bader's charges are from VASP's smooth valence density, in basins that critic2 found, and in tests lay up to 0.23 e from those of our DFT code (about 6% of Si's, and 10% of H's). ", "in_order": [{"state": "the surface before the step", "is": "a minimum", "energy_eV": 0.0, "lengths_Å": {"H97–N112": 1.68, "P101–O96": 3.48, "O96–H97": 1.01, "P101–N112": 1.74}, "bonded_neighbours_Å": {"O96": "H97 1.01, Si72 1.62", "H97": "O96 1.01", "P101": "O100 1.61, N103 1.66, N112 1.74", "N112": "C113 1.47, C111 1.47, P101 1.74"}, "bader_charges_e": {"O96": -1.48, "H97": 0.64, "P101": 2.17, "N112": -1.46}, "gap_eV": {"r²SCAN+rVV10": 4.56, "HSE06-D3(BJ)": 5.41}, "band_edges_from_the_vacuum_eV": {"r²SCAN+rVV10": {"highest_filled": -5.68, "lowest_empty": -1.12}, "HSE06-D3(BJ)": {"highest_filled": -6.33, "lowest_empty": -0.92}}, "dipole_e_Å": 0.14}, {"state": "the path's start", "is": "a minimum", "energy_eV": 0.0, "lengths_Å": {"H97–N112": 1.66, "P101–O96": 3.47, "O96–H97": 1.02, "P101–N112": 1.74}}, {"state": "the saddle", "is": "a saddle", "energy_eV": 1.19, "lengths_Å": {"H97–N112": 1.02, "P101–O96": 2.03, "O96–H97": 2.32, "P101–N112": 2.72}, "angles_deg": {"O96–H97–N112": 108, "P101–N112–H97": 95, "H97–O96–P101": 86, "N112–P101–O96": 70}, "bonded_neighbours_Å": {"O96": "Si72 1.60, P101 2.03", "H97": "N112 1.02", "P101": "O100 1.60, O96 2.03, N103 1.68", "N112": "H97 1.02, C111 1.46, C113 1.46"}, "bader_charges_e": {"O96": -1.47, "H97": 0.46, "P101": 1.97, "N112": -1.15}, "gap_eV": {"r²SCAN+rVV10": 3.44, "HSE06-D3(BJ)": 4.43}, "dipole_e_Å": 0.32}, {"state": "intermediate 1", "is": "a minimum", "energy_eV": 0.06, "lengths_Å": {"H97–N112": 1.01, "P101–O96": 1.69, "O96–H97": 3.85, "P101–N112": 4.87}}, {"state": "the path's end", "is": "a minimum", "energy_eV": -0.4, "lengths_Å": {"H97–N112": 1.02, "P101–O96": 1.65, "O96–H97": 3.03, "P101–N112": 4.52}, "bonded_neighbours_Å": {"O96": "Si72 1.61, P101 1.65", "H97": "N112 1.02", "P101": "O100 1.65, O96 1.65, N103 1.66", "N112": "H97 1.02, C113 1.46, C111 1.47"}, "bader_charges_e": {"O96": -1.59, "H97": 0.45, "P101": 2.23, "N112": -1.18}, "gap_eV": {"r²SCAN+rVV10": 4.56, "HSE06-D3(BJ)": 5.46}, "dipole_e_Å": -0.12}, {"state": "the surface after the step", "is": "a minimum", "lengths_Å": {"P101–O96": 1.69}, "bonded_neighbours_Å": {"O96": "Si72 1.63, P101 1.69", "P101": "O100 1.63, O96 1.69, N103 1.65"}, "bader_charges_e": {"O96": -1.58, "P101": 2.22}, "gap_eV": {"r²SCAN+rVV10": 4.79, "HSE06-D3(BJ)": 5.67}, "band_edges_from_the_vacuum_eV": {"r²SCAN+rVV10": {"highest_filled": -6.3, "lowest_empty": -1.51}, "HSE06-D3(BJ)": {"highest_filled": -7.0, "lowest_empty": -1.33}}, "dipole_e_Å": -0.2}, {"state": "the leaving gas", "is": "a molecule of C₂H₇N", "lengths_Å": {"H97–N112": 1.01}, "bonded_neighbours_Å": {"H97": "N112 1.01", "N112": "H97 1.01, C111 1.45, C113 1.45"}, "bader_charges_e": {"H97": 0.4, "N112": -1.15}, "homo_lumo_gap_eV": {"r²SCAN+rVV10": 5.13, "HSE06-D3(BJ)": 5.6}}]}, "structures": {"about": "Positions in Å of the reacting groups and the atoms that hold them, with the vacuum along +z. The slab is periodic in its plane, so two bonded atoms may be printed a cell apart. The minima and saddles are r²SCAN+rVV10's."}, "notes_on_the_results": {"doubts": ["Another proposed path, which might be lower, came to nothing in DFT. It reacted in another way first."]}, "run_times": ["search for the lowest product with the learned potential PET-MAD and D3(BJ), 2 runs (119 to 129 atoms): 556 to 647 s each on 16 vCPUs (Intel Xeon).", "first guesses at the step's saddles with the learned potential PET-MAD and D3(BJ), 2 runs (119 to 129 atoms): 860 to 1,021 s each on 16 vCPUs (AMD EPYC).", "relaxations with a learned potential, and not DFT, 2 runs (109 to 119 atoms): 25 to 52 s each on one shared H100.", "checks of the proposed structures with the learned potential PET-MAD and D3(BJ), 3 runs (119 to 129 atoms): 74 to 234 s each on 8 vCPUs (AMD EPYC, Intel Xeon).", "search for the step's paths with the learned potential PET-MAD and D3(BJ) (119 atoms): 9,002 s on 16 vCPUs (AMD EPYC).", "searches for saddles and their ends with a learned potential, and not DFT, 3 runs (119 atoms): 19 to 395 s each on one shared H100.", "single points of a molecule or a capped cluster in HSE06-D3(BJ), ωB97M-V, r²SCAN+rVV10, in a triple-zeta basis, in PySCF, 5 runs (10 to 21 atoms): 33 to 150 s each on 8 vCPUs (Intel Xeon).", "CCSD(T) of a molecule or a capped cluster in a triple-zeta basis, with MP2 in a quadruple-zeta one, in PySCF, 3 runs (21 atoms): 363 to 497 s each on 16 vCPUs (Intel Xeon).", "CCSD(T) of a molecule or a capped cluster in a triple-zeta basis, with MP2 in a quadruple-zeta one, in PySCF, 2 runs (10 to 11 atoms): 22 to 68 s each on 8 vCPUs (Intel Xeon)."]}